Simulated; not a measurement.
{"formula": "ZnCr2S4", "space_group": "Fd-3m", "property": "refractive index and optical absorption", "method": {"name": "r²SCAN by independent particles, moved to HSE06's gap, without excitons, local fields, phonons or spin–orbit coupling", "program": "dft", "known_error": "We have no test on magnets, and in our tests on 54 other crystals with direct gaps over 1.2 eV, it missed the refractive index measured below the gap by 3% on average."}, "notes": ["In a magnet one shift for all transitions is crude, and those within an ion's own shell, which colour many such crystals, are missing.", "HSE06 can open a false gap in a magnetic chalcogenide, pnictide or intermetallic compound of V, Cr, Fe, Co or Ni that is really a metal, or make a real gap far too wide: in one of our tests three times the measured one.", "The onsets share the error of HSE06's gap. In our tests on 44 magnetic insulators of 3d metals, HSE06 missed the measured gap, mostly an edge of absorption, by 0.7 eV on average, and was usually too wide.", "The remaining notes are on the crystal's structure and ground state.", "r²SCAN can choose the wrong magnetic order, or give one to a crystal that really has none."], "caution": "Some of these results are doubtful; see the notes after them.", "structure": {"origin_choice": 2, "cell": {"a": 10.002}, "sites": [["Zn", "8a", 0.125, 0.125, 0.125], ["Cr", "16d", 0.5, 0.5, 0.5], ["S", "32e", 0.2596, 0.2596, 0.2596]], "relaxed_in": "r²SCAN", "starting_structure": "a measured one from the Crystallography Open Database"}, "values": {"refractive_index_at_long_wavelengths": 2.78, "electronic_permittivity": 7.7, "refractive_index_at_589_nm": 3.09, "abbe_number": null, "onset_of_direct_absorption_at_1_per_μm_eV": 2.39, "onset_above_band_gap_eV": 0.71, "onset_of_direct_absorption_at_10_per_μm_eV": 2.82, "direct_absorption_at_589_nm_per_μm": 0.31, "efficiency_of_an_ideal_solar_cell_0.5_μm_thick_by_direct_absorption_percent": 12.8}, "ground_state": {"method": "r²SCAN", "program": "dft", "energy_above_hull_meV_per_atom": 0, "magnetic_order": "ferromagnetic"}, "notes_on_the_results": {"notes": ["Every transition is moved up by 0.74 eV, which makes the least direct gap 1.81 eV, as in HSE06. The band gap in HSE06 is 1.68 eV, and without a phonon or the flip of a spin nothing is absorbed between the two.", "The transition across r²SCAN's least direct gap, at Γ, is weak: its Kane energy 2|p|²/m is 0.59 eV, as a mean over polarisations. That is summed over the 3 transitions within about 0.03 eV of the lowest. The first transition at that point whose mean Kane energy is 1 eV or more lies 1.64 eV higher.", "Direct absorption that is under 1 per μm, but can still matter in a thick piece, begins at the least direct gap of 1.81 eV.", "Up to 9 eV, the mean ε₂, smoothed, has peaks of 10 at 3.7 eV and 10 at 5.3 eV.", "Light of 589 nm lies above the direct gap, so the index there is the real part of a complex one, which we haven't tested and which can change fast with the wavelength. The index rises by 0.3921 from 656 to 486 nm, for an Abbe number of 5.3, which doesn't count, since the crystal absorbs at or near those wavelengths.", "Sunlight (AM1.5G) offers 23.1 mA/cm² above the band gap of 1.68 eV, of which a film 500 nm thick on a mirror, with no reflection at its front, absorbs 10.2. With only the radiative loss of a perfect absorber with that gap, a film's efficiency would be 12.8%.", "The remaining notes are on the crystal's structure and ground state.", "Without a U, the gap in r²SCAN of a compound with moments on an open d shell can be several times too narrow."]}, "run_times": {"this_property": ["HSE06 single point with band energies (14 atoms, 3×3×3 k-mesh, bands at 1 k-point, spin-polarised): 41 s on 16 vCPUs (Intel Xeon).", "r²SCAN single point with independent-particle optics, 2 runs (14 atoms, 6×6×6 k-mesh, spin-polarised): 71 s (1 k-point for the optics, 40 empty bands) and 8.3 min (70 empty bands) on 4 vCPUs (Intel Xeon).", "Together these used 49 vCPU-minutes."]}}